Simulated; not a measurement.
{"series": "Fluorite oxides with 1 Ba on cation sites and 1 anion vacancy, in a cell of 32 formula units, as a (001) film at +1% strain", "what_changes": "the host", "about": "These values are gathered from the members' own records, and the series may have further members that aren't given here. A pair of members is compared in the methods that have both. The methods disagree on it if two put it in opposite orders, each by more than any stated margin, and it's otherwise too close to tell if one is within that margin. Signs are counted likewise. A percentage is null where the mean size is within the margin. Agreement between methods doesn't show that they're right.", "quantities": [{"quantity": "the monoclinic (P2₁/c) phase's energy over that of the polar phase in the film's named orientation, in meV per formula unit", "methods_and_checks": ["DFT, from structures that the learned potential PET-MAD proposed. Each semilocal functional has its own relaxations, and any other method is a single point on those of r²SCAN+rVV10. A film is a bulk cell, strained from its own composition's stress-free polar phase. This phase takes its lowest orientation on that plane in r²SCAN+rVV10, while the polar one that it's set against isn't turned. The other methods mostly keep that orientation, which needn't be their lowest. The nearest checks against measurements follow, for r²SCAN+rVV10. The tetragonal phase's energy over the monoclinic's at 0 K, against the heats of that change in hot HfO2 and ZrO2: 28% too high on 2 values (mark 30%); the change is 98% off. This missed our marks. Whether the dopants with which one lab found a high remanent polarisation (Y, La, Sr, Ba, Nd, Sm and Er) favour polar over monoclinic HfO2, at 6.25%, more than those with a low one (Al, Ga, In, Mg, Co and Ni): 42 of 42 pairs go the right way. This met our marks. The order within either group wasn't tested. Which way HfO2's phases move with more Y, Sr, Ba, Mg or Ce, against experiment: 5 of 6 go the right way. This met our marks. The wrong one is Mg's."], "members": [{"member": "Hf0.5Zr0.5O2", "r²SCAN+rVV10": -22.9, "r²SCAN": -34.6, "PBEsol": -38.4, "LDA": -28.8, "HSE06": -42.4}, {"member": "HfO2", "r²SCAN+rVV10": -27.7, "r²SCAN": -40.1, "PBEsol": -42.6, "LDA": -33.8, "HSE06": -45.0}, {"member": "ZrO2", "r²SCAN+rVV10": -20.7, "r²SCAN": -31.7, "PBEsol": -37.0, "LDA": -26.7, "HSE06": -41.4}], "agreement": {"margin": 2.0, "all methods": {"on_each_member's_sign": {"agree": 3, "disagree": 0}, "on_each_pair's_order": {"agree": 2, "disagree": 0, "too_close_to_tell": 1}}, "r²SCAN against r²SCAN+rVV10": {"on_each_member's_sign": {"agree": 3, "disagree": 0}, "on_each_pair's_order": {"agree": 3, "disagree": 0}, "mean_difference": -11.7, "mean_absolute_difference_as_percent_of_the_mean_size": 49.2, "mean_absolute_difference_in_changes_between_members_as_percent_of_their_mean_size": 20.0}, "PBEsol against r²SCAN+rVV10": {"on_each_member's_sign": {"agree": 3, "disagree": 0}, "on_each_pair's_order": {"agree": 2, "disagree": 0, "too_close_to_tell": 1}, "mean_difference": -15.6, "mean_absolute_difference_as_percent_of_the_mean_size": 65.5, "mean_absolute_difference_in_changes_between_members_as_percent_of_their_mean_size": 20.0}, "LDA against r²SCAN+rVV10": {"on_each_member's_sign": {"agree": 3, "disagree": 0}, "on_each_pair's_order": {"agree": 3, "disagree": 0}, "mean_difference": -6.0, "mean_absolute_difference_as_percent_of_the_mean_size": 25.2, "mean_absolute_difference_in_changes_between_members_as_percent_of_their_mean_size": 2.9}, "HSE06 against r²SCAN+rVV10": {"on_each_member's_sign": {"agree": 3, "disagree": 0}, "on_each_pair's_order": {"agree": 2, "disagree": 0, "too_close_to_tell": 1}, "mean_difference": -19.2, "mean_absolute_difference_as_percent_of_the_mean_size": 80.6, "mean_absolute_difference_in_changes_between_members_as_percent_of_their_mean_size": 48.6}}}, {"quantity": "the tetragonal (P4₂/nmc) phase's energy over that of the polar phase in the film's named orientation, in meV per formula unit", "methods_and_checks": ["DFT, from structures that the learned potential PET-MAD proposed. Each semilocal functional has its own relaxations, and any other method is a single point on those of r²SCAN+rVV10. A film is a bulk cell, strained from its own composition's stress-free polar phase. This phase takes its lowest orientation on that plane in r²SCAN+rVV10, while the polar one that it's set against isn't turned. The other methods mostly keep that orientation, which needn't be their lowest. The nearest checks against measurements follow, for r²SCAN+rVV10. The tetragonal phase's energy over the monoclinic's at 0 K, against the heats of that change in hot HfO2 and ZrO2: 28% too high on 2 values (mark 30%); the change is 98% off. This missed our marks. Whether the dopants with which one lab found a high remanent polarisation (Y, La, Sr, Ba, Nd, Sm and Er) favour polar over monoclinic HfO2, at 6.25%, more than those with a low one (Al, Ga, In, Mg, Co and Ni): 42 of 42 pairs go the right way. This met our marks. The order within either group wasn't tested. Which way HfO2's phases move with more Y, Sr, Ba, Mg or Ce, against experiment: 5 of 6 go the right way. This met our marks. The wrong one is Mg's."], "members": [{"member": "Hf0.5Zr0.5O2", "note": "Its own record lists a doubt. The cell that is listed as tetragonal is so only on average. It has distorted with the cell's own period, and only 41% of the Hf and Zr that could have eight bonds keep them. An undistorted tetragonal phase would lie higher.", "r²SCAN": 57.4, "PBEsol": 54.4, "LDA": 54.7, "HSE06": 54.2}, {"member": "HfO2", "note": "Its own record lists a doubt. The cell that is listed as tetragonal is so only on average. It has distorted with the cell's own period, and only 37% of the Hf and Zr that could have eight bonds keep them. An undistorted tetragonal phase would lie higher. In r²SCAN, the tetragonal phase distorted past our own limits for counting it as that phase.", "r²SCAN+rVV10": 79.6, "PBEsol": 71.1, "LDA": 71.2, "HSE06": 72.4}, {"member": "ZrO2", "note": "Its own record lists a doubt. The cell that is listed as tetragonal is so only on average. It has distorted with the cell's own period, and only 44% of the Hf and Zr that could have eight bonds keep them. An undistorted tetragonal phase would lie higher.", "r²SCAN+rVV10": 30.5, "r²SCAN": 26.9, "PBEsol": 26.9, "LDA": 26.9, "HSE06": 25.7}]}, {"quantity": "the best-oriented polar phase's energy over that of the polar phase in the film's named orientation, in meV per formula unit", "methods_and_checks": ["DFT, from structures that the learned potential PET-MAD proposed. Each semilocal functional has its own relaxations, and any other method is a single point on those of r²SCAN+rVV10. A film is a bulk cell, strained from its own composition's stress-free polar phase. This phase takes its lowest orientation on that plane in r²SCAN+rVV10, while the polar one that it's set against isn't turned. The other methods mostly keep that orientation, which needn't be their lowest. The nearest checks against measurements follow, for r²SCAN+rVV10. The tetragonal phase's energy over the monoclinic's at 0 K, against the heats of that change in hot HfO2 and ZrO2: 28% too high on 2 values (mark 30%); the change is 98% off. This missed our marks. Whether the dopants with which one lab found a high remanent polarisation (Y, La, Sr, Ba, Nd, Sm and Er) favour polar over monoclinic HfO2, at 6.25%, more than those with a low one (Al, Ga, In, Mg, Co and Ni): 42 of 42 pairs go the right way. This met our marks. The order within either group wasn't tested. Which way HfO2's phases move with more Y, Sr, Ba, Mg or Ce, against experiment: 5 of 6 go the right way. This met our marks. The wrong one is Mg's."], "members": [{"member": "Hf0.5Zr0.5O2", "r²SCAN+rVV10": -5.7, "r²SCAN": -5.4, "PBEsol": -5.2, "LDA": -5.4, "HSE06": -4.1}, {"member": "HfO2", "r²SCAN+rVV10": -5.8, "r²SCAN": -5.6, "PBEsol": -5.5, "LDA": -5.7, "HSE06": -1.6}, {"member": "ZrO2", "r²SCAN+rVV10": -5.5, "r²SCAN": -5.2, "PBEsol": -5.1, "LDA": -5.3, "HSE06": -5.5}], "agreement": {"margin": 2.0, "all methods": {"on_each_member's_sign": {"agree": 2, "disagree": 0, "too_close_to_tell": 1}, "on_each_pair's_order": {"agree": 0, "disagree": 0, "too_close_to_tell": 3}}, "r²SCAN against r²SCAN+rVV10": {"on_each_member's_sign": {"agree": 3, "disagree": 0}, "on_each_pair's_order": {"agree": 0, "disagree": 0, "too_close_to_tell": 3}, "mean_difference": 0.267, "mean_absolute_difference_as_percent_of_the_mean_size": 4.7, "mean_absolute_difference_in_changes_between_members_as_percent_of_their_mean_size": null}, "PBEsol against r²SCAN+rVV10": {"on_each_member's_sign": {"agree": 3, "disagree": 0}, "on_each_pair's_order": {"agree": 0, "disagree": 0, "too_close_to_tell": 3}, "mean_difference": 0.4, "mean_absolute_difference_as_percent_of_the_mean_size": 7.1, "mean_absolute_difference_in_changes_between_members_as_percent_of_their_mean_size": null}, "LDA against r²SCAN+rVV10": {"on_each_member's_sign": {"agree": 3, "disagree": 0}, "on_each_pair's_order": {"agree": 0, "disagree": 0, "too_close_to_tell": 3}, "mean_difference": 0.2, "mean_absolute_difference_as_percent_of_the_mean_size": 3.5, "mean_absolute_difference_in_changes_between_members_as_percent_of_their_mean_size": null}, "HSE06 against r²SCAN+rVV10": {"on_each_member's_sign": {"agree": 2, "disagree": 0, "too_close_to_tell": 1}, "on_each_pair's_order": {"agree": 0, "disagree": 0, "too_close_to_tell": 3}, "mean_difference": 1.93, "mean_absolute_difference_as_percent_of_the_mean_size": 34.1, "mean_absolute_difference_in_changes_between_members_as_percent_of_their_mean_size": null}}}, {"quantity": "the polar phase's gap, in eV", "methods_and_checks": ["DFT, from structures that the learned potential PET-MAD proposed. Each semilocal functional has its own relaxations, and any other method is a single point on those of r²SCAN+rVV10. A film is a bulk cell, strained from its own composition's stress-free polar phase. The gap counts a defect's level. The nearest checks against measurements follow. The HSE06 gap, against a film of Hf0.5Zr0.5O2: 6% too high on 1 value (mark 10%). This met our marks."], "members": [{"member": "Hf0.5Zr0.5O2", "r²SCAN+rVV10": 4.24, "r²SCAN": 4.26, "PBEsol": 3.73, "LDA": 3.73, "HSE06": 5.32}, {"member": "HfO2", "r²SCAN+rVV10": 4.42, "r²SCAN": 4.44, "PBEsol": 3.87, "LDA": 3.85, "HSE06": 5.5}, {"member": "ZrO2", "r²SCAN+rVV10": 4.16, "r²SCAN": 4.17, "PBEsol": 3.65, "LDA": 3.65, "HSE06": 5.23}], "agreement": {"margin": 0.03, "all methods": {"on_each_member's_sign": {"agree": 3, "disagree": 0}, "on_each_pair's_order": {"agree": 3, "disagree": 0}}, "r²SCAN against r²SCAN+rVV10": {"on_each_member's_sign": {"agree": 3, "disagree": 0}, "on_each_pair's_order": {"agree": 3, "disagree": 0}, "mean_difference": 0.0167, "mean_absolute_difference_as_percent_of_the_mean_size": 0.4, "mean_absolute_difference_in_changes_between_members_as_percent_of_their_mean_size": 3.8}, "PBEsol against r²SCAN+rVV10": {"on_each_member's_sign": {"agree": 3, "disagree": 0}, "on_each_pair's_order": {"agree": 3, "disagree": 0}, "mean_difference": -0.523, "mean_absolute_difference_as_percent_of_the_mean_size": 12.2, "mean_absolute_difference_in_changes_between_members_as_percent_of_their_mean_size": 15.4}, "LDA against r²SCAN+rVV10": {"on_each_member's_sign": {"agree": 3, "disagree": 0}, "on_each_pair's_order": {"agree": 3, "disagree": 0}, "mean_difference": -0.53, "mean_absolute_difference_as_percent_of_the_mean_size": 12.4, "mean_absolute_difference_in_changes_between_members_as_percent_of_their_mean_size": 23.1}, "HSE06 against r²SCAN+rVV10": {"on_each_member's_sign": {"agree": 3, "disagree": 0}, "on_each_pair's_order": {"agree": 3, "disagree": 0}, "mean_difference": 1.08, "mean_absolute_difference_as_percent_of_the_mean_size": 25.2, "mean_absolute_difference_in_changes_between_members_as_percent_of_their_mean_size": 3.8}}}, {"quantity": "the barrier to uniform reversal by the tetragonal structure, in meV per formula unit", "methods_and_checks": ["DFT, from structures that the learned potential PET-MAD proposed. Each semilocal functional has its own relaxations, and any other method is a single point on those of r²SCAN+rVV10. A film is a bulk cell, strained from its own composition's stress-free polar phase. A barrier is its top over the starting state, so it leaves out the larger climb from any lower structure on the way. Barriers have no measured values. The nearest checks against measurements follow, for r²SCAN+rVV10. The steepest slope of a uniform reversal's energy against its polarisation, on the route where it's least, against the coercive fields along c of (111) HfO2 films with Ce, Y or Zr: 7.7 times as large on 5 values (mark 50%). This missed our marks. Films switch by nuclei and moving walls."], "members": [{"member": "Hf0.5Zr0.5O2", "note": "Its own record lists a doubt. In r²SCAN the band by the tetragonal structure settled on another way than in r²SCAN+rVV10, so its top (49.9 meV per formula unit) isn't counted as this route's barrier. In PBEsol the band by the tetragonal structure settled on another way than in r²SCAN+rVV10, so its top (51.4 meV per formula unit) isn't counted as this route's barrier.", "r²SCAN+rVV10": 58.2, "LDA": 58.2, "HSE06": 51.4}, {"member": "HfO2", "note": "Its own record lists a doubt. In r²SCAN the band by the tetragonal structure settled on another way than in r²SCAN+rVV10, so its top (71.6 meV per formula unit) isn't counted as this route's barrier. In PBEsol the band by the tetragonal structure settled on another way than in r²SCAN+rVV10, so its top (71.2 meV per formula unit) isn't counted as this route's barrier.", "r²SCAN+rVV10": 80.4, "LDA": 77.8, "HSE06": 70.0}, {"member": "ZrO2", "note": "Its own record lists a doubt. In r²SCAN the band by the tetragonal structure settled on another way than in r²SCAN+rVV10, so its top (41.9 meV per formula unit) isn't counted as this route's barrier. In PBEsol the band by the tetragonal structure settled on another way than in r²SCAN+rVV10, so its top (43.9 meV per formula unit) isn't counted as this route's barrier.", "r²SCAN+rVV10": 46.9, "LDA": 46.4, "HSE06": 39.0}], "agreement": {"margin": 2.0, "all methods": {"on_each_member's_sign": {"agree": 3, "disagree": 0}, "on_each_pair's_order": {"agree": 3, "disagree": 0}}, "LDA against r²SCAN+rVV10": {"on_each_member's_sign": {"agree": 3, "disagree": 0}, "on_each_pair's_order": {"agree": 3, "disagree": 0}, "mean_difference": -1.03, "mean_absolute_difference_as_percent_of_the_mean_size": 1.7, "mean_absolute_difference_in_changes_between_members_as_percent_of_their_mean_size": 7.8}, "HSE06 against r²SCAN+rVV10": {"on_each_member's_sign": {"agree": 3, "disagree": 0}, "on_each_pair's_order": {"agree": 3, "disagree": 0}, "mean_difference": -8.37, "mean_absolute_difference_as_percent_of_the_mean_size": 13.5, "mean_absolute_difference_in_changes_between_members_as_percent_of_their_mean_size": 10.7}}}, {"quantity": "the barrier to uniform reversal across the cation planes, in meV per formula unit", "methods_and_checks": ["DFT, from structures that the learned potential PET-MAD proposed. Each semilocal functional has its own relaxations, and any other method is a single point on those of r²SCAN+rVV10. A film is a bulk cell, strained from its own composition's stress-free polar phase. A barrier is its top over the starting state, so it leaves out the larger climb from any lower structure on the way. Barriers have no measured values. The nearest checks against measurements follow, for r²SCAN+rVV10. The steepest slope of a uniform reversal's energy against its polarisation, on the route where it's least, against the coercive fields along c of (111) HfO2 films with Ce, Y or Zr: 7.7 times as large on 5 values (mark 50%). This missed our marks. Films switch by nuclei and moving walls."], "members": [{"member": "Hf0.5Zr0.5O2", "r²SCAN+rVV10": 147.4, "r²SCAN": 161.8, "PBEsol": 149.4, "LDA": 143.1, "HSE06": 179.3}, {"member": "HfO2", "r²SCAN+rVV10": 162.3, "r²SCAN": 176.8, "PBEsol": 162.4, "LDA": 156.5, "HSE06": 192.0}, {"member": "ZrO2", "r²SCAN+rVV10": 131.1, "r²SCAN": 145.2, "PBEsol": 134.3, "LDA": 127.9, "HSE06": 165.6}], "agreement": {"margin": 2.0, "all methods": {"on_each_member's_sign": {"agree": 3, "disagree": 0}, "on_each_pair's_order": {"agree": 3, "disagree": 0}}, "r²SCAN against r²SCAN+rVV10": {"on_each_member's_sign": {"agree": 3, "disagree": 0}, "on_each_pair's_order": {"agree": 3, "disagree": 0}, "mean_difference": 14.3, "mean_absolute_difference_as_percent_of_the_mean_size": 9.8, "mean_absolute_difference_in_changes_between_members_as_percent_of_their_mean_size": 1.3}, "PBEsol against r²SCAN+rVV10": {"on_each_member's_sign": {"agree": 3, "disagree": 0}, "on_each_pair's_order": {"agree": 3, "disagree": 0}, "mean_difference": 1.77, "mean_absolute_difference_as_percent_of_the_mean_size": 1.2, "mean_absolute_difference_in_changes_between_members_as_percent_of_their_mean_size": 9.9}, "LDA against r²SCAN+rVV10": {"on_each_member's_sign": {"agree": 3, "disagree": 0}, "on_each_pair's_order": {"agree": 3, "disagree": 0}, "mean_difference": -4.43, "mean_absolute_difference_as_percent_of_the_mean_size": 3.0, "mean_absolute_difference_in_changes_between_members_as_percent_of_their_mean_size": 8.3}, "HSE06 against r²SCAN+rVV10": {"on_each_member's_sign": {"agree": 3, "disagree": 0}, "on_each_pair's_order": {"agree": 3, "disagree": 0}, "mean_difference": 32.0, "mean_absolute_difference_as_percent_of_the_mean_size": 21.8, "mean_absolute_difference_in_changes_between_members_as_percent_of_their_mean_size": 15.4}}}, {"quantity": "the barrier on the lowest free path found, in meV per formula unit", "methods_and_checks": ["DFT, from structures that the learned potential PET-MAD proposed. Each semilocal functional has its own relaxations, and any other method is a single point on those of r²SCAN+rVV10. A film is a bulk cell, strained from its own composition's stress-free polar phase. A barrier is its top over the starting state, so it leaves out the larger climb from any lower structure on the way. On a free path the rows of atoms needn't reverse in step, so its barrier depends on the cell's size. The main method is r²SCAN+rVV10. The other methods have only the saddle that is highest in the main one. Barriers have no measured values. The nearest checks against measurements follow, for r²SCAN+rVV10. The steepest slope of a uniform reversal's energy against its polarisation, on the route where it's least, against the coercive fields along c of (111) HfO2 films with Ce, Y or Zr: 7.7 times as large on 5 values (mark 50%). This missed our marks. Films switch by nuclei and moving walls."], "members": [{"member": "Hf0.5Zr0.5O2", "note": "Its own record lists a doubt. In PET-MAD the free path passes through a structure 33 meV per formula unit below both polar states. The barrier that is given counts from the start, and the climb out of that structure is larger.", "r²SCAN+rVV10": 29.8, "r²SCAN": 29.7, "PBEsol": 27.2, "LDA": 30.0}, {"member": "HfO2", "note": "Its own record lists a doubt. In PET-MAD the free path passes through a structure 39 meV per formula unit below both polar states. The barrier that is given counts from the start, and the climb out of that structure is larger.", "r²SCAN+rVV10": 33.1, "PBEsol": 30.7, "LDA": 31.8}, {"member": "ZrO2", "note": "Its own record lists a doubt. On the free path HSE06 has only a point at the r²SCAN+rVV10 top, and is much lower there. Its own top may lie elsewhere on that path and be higher.", "r²SCAN+rVV10": 33.1, "r²SCAN": 26.2, "PBEsol": 28.3, "LDA": 36.1, "HSE06": 21.0}]}, {"quantity": "the polarisation that reverses by the tetragonal structure, in μC/cm²", "methods_and_checks": ["DFT, from structures that the learned potential PET-MAD proposed. Each semilocal functional has its own relaxations, and any other method is a single point on those of r²SCAN+rVV10. A film is a bulk cell, strained from its own composition's stress-free polar phase. The nearest checks against measurements follow, for r²SCAN+rVV10. The polarisation by the tetragonal route, against spontaneous ones inferred from Y-doped HfO2 films: 12% off on 3 values (mark 20%). This met our marks. That polarisation, against √3 times the remanent one of (111) HfO2 films with Ce, Y or Zr: 2.1 times as large on 5 values (mark 20%); the changes are 46% off; 2 of 2 go the right way. This missed our marks. A remanent value counts only the part of a film that is polar and switches."], "members": [{"member": "Hf0.5Zr0.5O2", "r²SCAN+rVV10": 44.1, "r²SCAN": 41.9, "PBEsol": 45.3, "LDA": 47.5}, {"member": "HfO2", "r²SCAN+rVV10": 45.3, "r²SCAN": 43.1, "PBEsol": 45.9, "LDA": 48.7}, {"member": "ZrO2", "r²SCAN+rVV10": 43.0, "r²SCAN": 40.6, "PBEsol": 44.7, "LDA": 46.7}], "agreement": {"margin": 0.3, "all methods": {"on_each_member's_sign": {"agree": 3, "disagree": 0}, "on_each_pair's_order": {"agree": 3, "disagree": 0}}, "r²SCAN against r²SCAN+rVV10": {"on_each_member's_sign": {"agree": 3, "disagree": 0}, "on_each_pair's_order": {"agree": 3, "disagree": 0}, "mean_difference": -2.27, "mean_absolute_difference_as_percent_of_the_mean_size": 5.1, "mean_absolute_difference_in_changes_between_members_as_percent_of_their_mean_size": 8.7}, "PBEsol against r²SCAN+rVV10": {"on_each_member's_sign": {"agree": 3, "disagree": 0}, "on_each_pair's_order": {"agree": 3, "disagree": 0}, "mean_difference": 1.17, "mean_absolute_difference_as_percent_of_the_mean_size": 2.6, "mean_absolute_difference_in_changes_between_members_as_percent_of_their_mean_size": 47.8}, "LDA against r²SCAN+rVV10": {"on_each_member's_sign": {"agree": 3, "disagree": 0}, "on_each_pair's_order": {"agree": 3, "disagree": 0}, "mean_difference": 3.5, "mean_absolute_difference_as_percent_of_the_mean_size": 7.9, "mean_absolute_difference_in_changes_between_members_as_percent_of_their_mean_size": 13.0}}}, {"quantity": "the polarisation that reverses across the cation planes, in μC/cm²", "methods_and_checks": ["DFT, from structures that the learned potential PET-MAD proposed. Each semilocal functional has its own relaxations, and any other method is a single point on those of r²SCAN+rVV10. A film is a bulk cell, strained from its own composition's stress-free polar phase. The nearest checks against measurements follow, for r²SCAN+rVV10. The polarisation by the tetragonal route, against spontaneous ones inferred from Y-doped HfO2 films: 12% off on 3 values (mark 20%). This met our marks. That polarisation, against √3 times the remanent one of (111) HfO2 films with Ce, Y or Zr: 2.1 times as large on 5 values (mark 20%); the changes are 46% off; 2 of 2 go the right way. This missed our marks. A remanent value counts only the part of a film that is polar and switches."], "members": [{"member": "Hf0.5Zr0.5O2", "r²SCAN+rVV10": 65.5, "r²SCAN": 67.3, "PBEsol": 65.3, "LDA": 64.5}, {"member": "HfO2", "r²SCAN+rVV10": 66.2, "r²SCAN": 68.0, "PBEsol": 66.1, "LDA": 65.2}, {"member": "ZrO2", "r²SCAN+rVV10": 65.0, "r²SCAN": 66.9, "PBEsol": 64.9, "LDA": 63.9}], "agreement": {"margin": 0.3, "all methods": {"on_each_member's_sign": {"agree": 3, "disagree": 0}, "on_each_pair's_order": {"agree": 3, "disagree": 0}}, "r²SCAN against r²SCAN+rVV10": {"on_each_member's_sign": {"agree": 3, "disagree": 0}, "on_each_pair's_order": {"agree": 3, "disagree": 0}, "mean_difference": 1.83, "mean_absolute_difference_as_percent_of_the_mean_size": 2.8, "mean_absolute_difference_in_changes_between_members_as_percent_of_their_mean_size": 8.3}, "PBEsol against r²SCAN+rVV10": {"on_each_member's_sign": {"agree": 3, "disagree": 0}, "on_each_pair's_order": {"agree": 3, "disagree": 0}, "mean_difference": -0.133, "mean_absolute_difference_as_percent_of_the_mean_size": 0.2, "mean_absolute_difference_in_changes_between_members_as_percent_of_their_mean_size": 8.3}, "LDA against r²SCAN+rVV10": {"on_each_member's_sign": {"agree": 3, "disagree": 0}, "on_each_pair's_order": {"agree": 3, "disagree": 0}, "mean_difference": -1.03, "mean_absolute_difference_as_percent_of_the_mean_size": 1.6, "mean_absolute_difference_in_changes_between_members_as_percent_of_their_mean_size": 8.3}}}]}